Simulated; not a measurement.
{"formula": "SrRhAl3", "space_group": "P4/nmm", "property": "plasma frequency and Fermi velocity", "method": {"name": "r²SCAN", "program": "The DFT code and BoltzTraP2 26.3.1", "known_error": "In our tests on 28 metals, its plasma frequencies missed the measured ones by 13% in the median and were mostly too high, most of all in the magnets Fe and FeSn, at 1.7 and 2.6 times the measured."}, "notes": ["BoltzTraP2 interpolated the bands from 252 irreducible k-points. The sums over the Fermi surface are at 300 K, without spin–orbit coupling. The plasma frequency is Drude's, unscreened. All electrons are taken to have one mean free path λ, which isn't calculated. Correlations that make electrons heavier are left out."], "structure": {"origin_choice": 2, "cell": {"a": 4.378, "c": 10.812}, "sites": [["Sr", "2c", 0.25, 0.25, 0.1316], ["Rh", "2c", 0.25, 0.25, 0.5028], ["Al", "2c", 0.25, 0.25, 0.7779], ["Al", "4f", 0.75, 0.25, 0.3702]], "relaxed_in": "r²SCAN", "starting_structure": "a calculated one from the Alexandria database"}, "values": {"plasma_frequency_eV": 3.14, "rms_fermi_velocity_1e5_m_per_s": 4.21, "resistivity_times_mean_free_path_1e-16_ohm_m2": 25.0, "lowest_plasma_frequency_eV": 2.31, "highest_plasma_frequency_eV": 3.48, "resistivity_times_mean_free_path_along_best_axis_1e-16_ohm_m2": 21.6, "resistivity_times_mean_free_path_along_worst_axis_1e-16_ohm_m2": 36.3}, "ground_state": {"method": "r²SCAN", "program": "dft", "energy_above_hull_meV_per_atom": 70, "magnetic_order": "none"}, "notes_on_the_results": {"notes": ["The plasma frequency is 3.48 eV in the ab plane and 2.31 along c, with a root mean square of 3.14. On their own k-mesh, these sums have 0.44 states per eV and atom at the Fermi level.", "The resistivity times λ is 21.6 × 10⁻¹⁶ Ω m² in the ab plane and 36.3 along c, with a harmonic mean of 25.0."]}, "run_times": {"this_property": ["r²SCAN single point with band energies (10 atoms, 256 k-points, bands at 50 k-points): 15 s on 4 vCPUs (AMD EPYC).", "r²SCAN single point with band energies, 4 runs (10 atoms, 256 k-points): from 9 s (bands at 105 k-points) to 11 s (bands at 320 k-points) on 16 vCPUs (AMD EPYC), summing to 40 s.", "BoltzTraP2, band interpolation and Boltzmann transport, 3 runs (10 atoms, 5 bands): from 2 s (50 irreducible k-points) to 3 s (252 irreducible k-points) on 4 vCPUs (AMD EPYC), summing to 8 s.", "Together these used 12 vCPU-minutes."]}}